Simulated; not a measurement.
{"property": "migration barrier of a dopant or an impurity", "host": "Ir", "host_structure": "fcc", "guest": "H", "defect": "interstitial H", "definition": "The highest point of the lowest path that was found on which the guest can travel without end in at least one direction, counted from the defect's lowest form (a form is a relaxed local minimum). As for diffusion in equilibrium, the path needn't pass through that form, though a guest that starts there has to get out of it first. The guest may take a host atom's site while that atom stays beside it (within 3.3 Å for the lowest form, unless the path has a lower one, and about 4.7 Å on the way). It leaves out the energy to form the defect, and any trapping at others.", "method": "Plane-wave PAW DFT in our DFT code, on the host's r²SCAN lattice, with the supercell fixed and all atoms free. Forms were relaxed from many starts and joined by climbing-image elastic bands, in r²SCAN at 420 eV, in 108 sites with 2×2×2 k-points. In all it took 13 relaxations and 11 bands in r²SCAN. r²SCAN's barrier is from single points on the deciding structures, at 520 eV with 4×4×4 k-points. It has no spin polarisation. There is no zero-point, thermal, spin–orbit or added dispersion term.", "known_errors": "r²SCAN missed 13 measured barriers of H, C, N and O in elemental metals by 0.18 eV on average (at worst 0.60 too high). No compound was checked. The search can miss a lower form or path. A second one, with other random starts and twice the effort, moved 3 of 97 barriers by over 0.1 eV. VASP, on the same structures, came within 0.02 eV of 18 r²SCAN barriers of closed-shell defects in hosts with a gap, on average, and 0.11 at worst.", "migration_barrier_eV": {"r2SCAN": 0.29}, "r2SCAN_barrier_is_for_travel": "in all three dimensions", "directions": {"about": "These are r²SCAN's as relaxed, and those by extent count from form A. Directions and planes are in the conventional cell, and stand for their equivalents, which together may span more dimensions than one path does. All but the lowest had a lighter search, and so are upper bounds.", "r2SCAN_barriers_by_extent_of_travel_eV": {"in all three dimensions": 0.32}}, "path": {"about": "Structures and energies here are r²SCAN's as relaxed, before the final single points, and energies count from form A. A letter stands for all of a form's copies by symmetry, and a hop may be taken either way. Up to five of the lowest forms are listed, with those on the path. Other atoms than those named may lie well off their sites.", "forms": {"A": {"r2SCAN_energy_eV": 0.0, "is": "H between the sites. Nearest to the guest are 6 Ir at 1.94 to 1.99 Å."}, "B": {"r2SCAN_energy_eV": 0.17, "is": "H between the sites. Nearest to the guest are 4 Ir at 1.76 Å."}}, "hops": [{"hop": 1, "between": ["A", "B"], "largest_moves": "H by 1.6 Å", "r2SCAN_energies_along_it_eV": [0.0, 0.12, 0.32, 0.24, 0.17], "is_the_highest": true}], "a_sequence_of_hops_that_repeats": [1, 1], "at_the_highest_saddle": "Nearest to the guest are 3 Ir at 1.69 Å."}, "r2SCAN_as_relaxed_by_sites_in_the_supercell_eV": {"108": 0.32}, "structures": {"about": "The cells are the host's r²SCAN ones. The atoms are those within 4.5 Å of the guest, in Å from it, as r²SCAN relaxed them. The saddle needn't lie beside the lowest form.", "space_group": "Fm-3m (225)", "conventional_cell_ang": [[3.844, 0.0, 0.0], [0.0, 3.844, 0.0], [0.0, 0.0, 3.844]], "supercell_ang": [[0.0, 0.0, 11.533], [11.533, 0.0, 0.0], [0.0, 11.533, 0.0]], "lowest_form": ["H 0.00 0.00 0.00", "Ir 1.94 -0.02 0.01", "Ir -0.02 1.94 0.01", "Ir -0.02 -0.02 -1.95", "Ir -0.02 -0.02 1.98", "Ir -0.02 -1.98 0.01", "Ir -1.99 -0.02 0.01", "Ir 1.91 1.91 -1.92", "Ir 1.91 1.91 1.94", "Ir 1.91 -1.95 -1.92", "Ir -1.95 1.91 -1.92", "Ir 1.91 -1.95 1.94", "Ir -1.95 1.91 1.94", "Ir -1.95 -1.95 -1.92", "Ir -1.95 -1.95 1.94", "Ir 3.83 1.90 0.01", "Ir 1.90 3.83 0.01", "Ir 3.83 -0.02 -1.91", "Ir -0.02 3.83 -1.91", "Ir 1.90 -0.02 -3.83", "Ir -0.02 1.90 -3.83", "Ir 3.83 -0.02 1.94", "Ir -0.02 3.83 1.94", "Ir 3.83 -1.95 0.01", "Ir -1.95 3.83 0.01", "Ir -0.02 -1.95 -3.83", "Ir -1.95 -0.02 -3.83", "Ir 1.90 -0.02 3.86", "Ir -0.02 1.90 3.86", "Ir 1.90 -3.87 0.01", "Ir -3.87 1.90 0.01", "Ir -0.02 -3.87 -1.91", "Ir -3.87 -0.02 -1.91", "Ir -0.02 -1.95 3.86", "Ir -1.95 -0.02 3.86", "Ir -0.02 -3.87 1.94", "Ir -3.87 -0.02 1.94", "Ir -1.95 -3.87 0.01", "Ir -3.87 -1.95 0.01"], "highest_saddle": ["H 0.00 0.00 0.00", "Ir -0.70 1.37 0.70", "Ir -0.70 -0.70 -1.37", "Ir 1.37 -0.70 0.70", "Ir 1.29 1.29 -1.29", "Ir -2.58 -0.65 0.65", "Ir -0.65 -0.65 2.58", "Ir -0.65 -2.58 0.65", "Ir -2.58 1.28 -1.28", "Ir 1.28 1.28 2.58", "Ir 1.28 -2.58 -1.28", "Ir -0.65 3.20 -1.28", "Ir 1.28 3.20 0.65", "Ir -0.65 1.28 -3.20", "Ir 3.20 1.28 0.65", "Ir 1.28 -0.65 -3.20", "Ir 3.20 -0.65 -1.28", "Ir -2.58 1.28 2.58", "Ir -2.58 -2.58 -1.28", "Ir 1.28 -2.58 2.58", "Ir -2.59 3.21 0.65", "Ir -0.65 3.21 2.59", "Ir -2.59 -0.65 -3.21", "Ir 3.21 -0.65 2.59", "Ir -0.65 -2.59 -3.21", "Ir 3.21 -2.59 0.65", "Ir -2.57 -2.57 2.57"]}, "warnings_in_any_run_including_those_set_aside": {"cutoff_below_recommended": "The cutoff of 420 eV is below the recommended 500 eV.", "neb_end_point": "The last end point is at least 0.166 eV higher than another geometry on the same side of the energy maximum, so the barrier from this end point is underestimated."}, "run_times": ["a stretch of the search, which is many r²SCAN relaxations and elastic bands, in our DFT code, 2 runs (109 atoms): 3,072 to 6,819 s each on 16 vCPUs (AMD EPYC).", "r²SCAN single point, at the higher cutoff and on the finer mesh, in our DFT code, 3 runs (109 atoms): 372 to 483 s each on 16 vCPUs (AMD EPYC)."]}